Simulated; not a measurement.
{"formula": "Cs2Pt3US6", "space_group": "Fmmm", "property": "relaxed structure and formation energy", "method": {"name": "r²SCAN+rVV10", "program": "dft", "known_error": "On compounds of Pa to Cm in our tests, with or without rVV10, it missed over 50 measured formation enthalpies by 0.07 to 0.08 eV per atom and 147 volumes by 2.2% on average."}, "notes": ["The values with spin–orbit coupling rest on a further run, with no atom moved and the spins started along c. All the others leave it out. With Pa to Cm we haven't tested the coupling's effect on the formation energy against measurement, and it can differ much between functionals and between programs.", "The hull is built from a list of measured and predicted phases of these elements, in the same method. Most of those were relaxed by a learned potential and then loosely by DFT, which in a few left the potential's cell as it was.", "In our tests the cohesive energies of 22 transition metals missed by 0.4 eV per atom on average, and a compound carries its elements' errors in proportion.", "In our tests the cohesive energies of Th to Cm missed by up to 1 eV per atom.", "A label such as Cs1 counts that element's sites, in the structure's order.", "The formation energy is relative to bcc Cs, fcc Pt, α-U and orthorhombic S₈.", "Our list of phases has no other structure of this formula, so none was compared.", "A partly filled 5f shell has several states in r²SCAN, and a calculation can end in one that is up to 0.1 eV per atom above the lowest, with another gap and another ranking of the magnetic orders.", "The moments on uranium are the spins alone, without the orbital moment, which opposes the spin and is usually as large or larger. The real moments on uranium, and their order, may be quite different, or they may vanish.", "Uranium has no stable isotope, so this crystal is radioactive.", "r²SCAN+rVV10 can choose the wrong magnetic order, or give one to a crystal that really has none."], "caution": "Some of these results are doubtful; see the notes after them.", "structure": {"cell": {"a": 9.792, "b": 14.949, "c": 17.028}, "sites": [["Cs", "8f", 0.25, 0.25, 0.25], ["Cs", "8h", 0, 0.1965, 0], ["Pt", "8g", 0.3287, 0, 0], ["Pt", "16n", 0.1641, 0, 0.1604], ["U", "8i", 0, 0, 0.3327], ["S", "16m", 0, 0.1058, 0.1996], ["S", "32p", 0.1927, 0.1073, 0.4002]], "relaxed_in": "r²SCAN+rVV10", "before_relaxation": {"source": "a measured one from the Crystallography Open Database", "space_group": "Fmmm", "cell": {"a": 9.792, "b": 14.894, "c": 17.016}, "sites": [["Cs", "8f", 0.25, 0.25, 0.25], ["Cs", "8h", 0, 0.1966, 0], ["Pt", "8g", 0.3278, 0, 0], ["Pt", "16n", 0.1636, 0, 0.1598], ["U", "8i", 0, 0, 0.3333], ["S", "16m", 0, 0.1057, 0.1997], ["S", "32p", 0.1931, 0.1076, 0.4]]}}, "values": {"formation_energy_eV_per_atom": -1.167, "energy_above_hull_meV_per_atom": 0, "cohesive_energy_eV_per_atom": 4.87, "band_gap_eV": 0.37, "gap_is_direct": false, "least_direct_gap_eV": 0.48, "density_g_per_cm3": 6.83, "volume_Å3_per_atom": 25.96, "magnetic_order": "ferromagnetic", "kind_of_order_is_decided_in_this_method": false, "net_moment_μB_per_formula_unit": 2.0, "formation_energy_with_spin_orbit_eV_per_atom": -1.154, "band_gap_with_spin_orbit_eV": 0.36, "dimensions_of_bonding": 3, "is_polar": false, "nearest_neighbours_Å": {"Pt–S": 2.35, "U–S": 2.73, "Cs–S": 3.37}, "neighbours": {"Cs1": "8 S (4 at 3.37 and 4 at 3.38 Å)", "Cs2": "10 S (2 at 3.66, 4 at 3.70 and 4 at 3.88 Å)", "Pt1 and Pt2": "4 S at 2.35 to 2.37 Å, 2 Pt at 3.17 to 3.21 Å and 2 U at 3.29 to 3.35 Å [PtS₄ square, angles 85 to 94°]", "U": "6 S (4 at 2.73 and 2 at 2.76 Å) and 6 Pt (2 at 3.29, 2 at 3.31 and 2 at 3.35 Å) [US₆ trigonal prism]", "S1 and S2": "2 Pt at 2.35 to 2.37 Å (85 to 86° apart), 1 U at 2.73 to 2.76 Å and 3 Cs at 3.37 to 3.88 Å"}, "lowest_mixture_of_other_formulas": [{"formula": "Cs2Pt3S4", "space_group": "Fmmm", "share_of_atoms": 0.6, "formation_energy_eV_per_atom": -0.877, "structure_is_from": "the Materials Project"}, {"formula": "Cs2Pt4U6S17", "space_group": "P4/mnc", "share_of_atoms": 0.362, "formation_energy_eV_per_atom": -1.461, "structure_is_by_analogy": true}, {"formula": "Cs2U2S5", "space_group": "Cmce", "share_of_atoms": 0.037, "formation_energy_eV_per_atom": -1.762, "structure_is_from": "Alexandria"}], "energy_above_that_mixture_meV_per_atom": -45}, "measured": ["Measured at 101 K: a = 9.792 Å, b = 14.894 Å and c = 17.016 Å (Oh et al., Inorganic Chemistry, 2012; COD 4328808). The relaxed volume is 0.4% larger. In the measured cell, the relaxed fractional coordinates put every atom within 0.02 Å of its measured place.", "Measured: volume 25.85 Å³/atom (101 K, diffraction)."], "notes_on_the_results": {"notes": ["DFT reaches this structure both by itself and after a learned potential has taken the relaxation's first steps. No distortion of lower symmetry was looked for, except any that an order of spins or orbitals brings, so the crystal may be unstable against one.", "Through its 4 S, each Pt shares edges with 2 Pt and 2 U. Through its 6 S, U shares edges with 6 Pt. That count leaves out Cs.", "The magnetic order is undecided, since the lowest states are too close to rank with confidence.", "The gap depends on the order: in r²SCAN+rVV10 and on the same k-points, another state, with opposed spins and no net moment, has a gap that is 0.18 eV wider.", "The band gap is indirect, from Γ to a point near k = (0.34, 0, 1). Both edges of the gap belong to the majority spin. The least direct gap within one spin lies at a point near k = (0.34, 0, 1). r²SCAN puts the filled 5f levels of uranium too high and the empty ones too low, so the real gap may be much wider than r²SCAN's. Here k is in the reciprocal axes of the conventional cell.", "Spin–orbit coupling changes the gap by at most a third, and on average narrows the direct gaps by under a third of the least one, so the bands are taken not to be inverted by it."]}, "run_times": {"relaxation_and_ground_state": ["r²SCAN+rVV10 single point, 18 runs (spin-polarised): from 23 s (24 atoms, 3×3×3 k-mesh, light settings) to 3.3 min (48 atoms, 16 k-points, light settings) on 16 vCPUs, summing to 29 min.", "r²SCAN+rVV10 single point, 2 runs (24 atoms): 69 s (3×3×3 k-mesh, light settings) and 2.1 min (16 k-points, spin-polarised) on 4 vCPUs (AMD EPYC).", "r²SCAN+rVV10 relaxation, 2 runs (24 atoms, spin-polarised): 3.4 min (16 k-points, 4 steps) and 5.6 min (32 k-points, 8 steps) on 16 vCPUs (AMD EPYC).", "r²SCAN+rVV10 single point with band energies, 3 runs (24 atoms, spin-polarised): from 73 s (3×3×3 k-mesh, bands at 15 k-points) to 2.5 min (72 k-points, bands at 11 k-points) on 16 vCPUs (AMD EPYC), summing to 5.9 min.", "r²SCAN+rVV10+SOC single point with band energies, 2 runs (24 atoms, 3×3×3 k-mesh): 7.6 min (bands at 15 k-points) and 32 min (with a search for the band edges over many further k-points) on 16 vCPUs (AMD EPYC).", "Together these used 23 vCPU-hours."]}}